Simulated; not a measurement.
{"formula": "Na8TiP4", "space_group": "Fd-3m", "property": "electric field gradients and quadrupole couplings", "method": {"name": "r²SCAN", "program": "dft", "known_error": "In our tests on 74 crystals, 83 quadrupole couplings of various elements lay typically 10% from the measured ones, and within 25% four times in five, though small ones can be far off."}, "notes": ["The gradients are for atoms at rest. Vzz is the tensor's principal value of largest size. A coupling is the size of eQVzz/h, for the isotope's tabulated quadrupole moment Q (Stone, IAEA, INDC(NDS)-0833, 2021). A site's number counts its element's sites in the structure's order.", "The remaining notes are on the crystal's structure and ground state.", "The gap in r²SCAN is typically 20 to 30% too narrow, by our tests."], "structure": {"origin_choice": 2, "cell": {"a": 13.389}, "sites": [["Na", "16c", 0, 0, 0], ["Na", "48f", 0.4044, 0.125, 0.125], ["Ti", "8a", 0.125, 0.125, 0.125], ["P", "32e", 0.229, 0.229, 0.229]], "relaxed_in": "r²SCAN", "starting_structure": "a guess, made by putting other elements into another crystal's structure, and relaxing or resizing it with learned potentials"}, "values": {"sites": {"Na1": {"Vzz_1e21_V_per_m2": -0.65, "asymmetry": 0.0, "Vzz_axis": "along ⟨111⟩ (towards a neighbouring Ti)", "isotope": "23Na", "quadrupole_coupling_size_MHz": 1.63, "highest_NQR_line_MHz": 0.814}, "Na2": {"Vzz_1e21_V_per_m2": -0.92, "asymmetry": 0.65, "Vzz_axis": "along ⟨110⟩", "isotope": "23Na", "quadrupole_coupling_size_MHz": 2.32, "highest_NQR_line_MHz": 1.24}, "Ti": {"Vzz_1e21_V_per_m2": 0.0}, "P": {"Vzz_1e21_V_per_m2": -1.52, "asymmetry": 0.0}}}, "ground_state": {"method": "r²SCAN", "program": "dft", "energy_above_hull_meV_per_atom": 0, "magnetic_order": "none"}, "run_times": {"this_property": ["r²SCAN single point with electric field gradients (26 atoms, 4×4×4 k-mesh): 15 s on 4 vCPUs (Intel Xeon)."]}}